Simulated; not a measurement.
{"material": "V2GaC", "structure_type": "space group P6_3/mmc", "space_group": "P6_3/mmc (194)", "method": "Plane-wave PAW DFT, on a perfect, fully ordered crystal. r²SCAN, PBEsol and RPBE each relaxed it at 0 K within its space group, and searched its primitive cell for a lower electronic or magnetic state. Each keeps its own lattice. The main method is r²SCAN, whose lattice and moments any further method takes, with no such search. Spin–orbit coupling is left out unless it's named. Each film or square line is a flawless single crystal at 295 K, with the bulk's bands, and with walls that are assumed to scatter every electron diffusely. Grain boundaries, liners, surface states and confinement are left out, so the narrowest widths only show that model's limit. It's solved in the relaxation-time approximation, in which each state takes the transport time of the nearest patch of the Fermi surface in the bulk's full Boltzmann solution for scattering by phonons. A mean is over 192 evenly spread orientations, as for long grains in series.", "lab_check": "This model passed its lab check on elemental metals' films. With diffuse faces the main method differed from 16 measured rises in resistivity of thin single-crystal films, of 6 elemental metals and nearly all from one laboratory, by 39% on average (12 too low), where our limit for passing is 50%, and gave about half of the one magnet's. It differed from 12 less certain values by a factor of 1.5 on average. An earlier study of this model missed a stricter limit on more films. Lines are unchecked. No compound has a firm check.", "conventional_cell_by_method": {"r²SCAN": {"a_A": 2.9166, "c_A": 12.7855}, "PBEsol": {"a_A": 2.9003, "c_A": 12.7235}, "RPBE": {"a_A": 2.9538, "c_A": 12.9716}}, "primitive_cell_in_r²SCAN": {"vectors_A": [[2.9166, 0.0, 0.0], [-1.4583, 2.5259, 0.0], [0.0, 0.0, 12.7855]], "fractional_sites": [["V", 0.3333, 0.6667, 0.5859], ["V", 0.6667, 0.3333, 0.0859], ["V", 0.6667, 0.3333, 0.4141], ["V", 0.3333, 0.6667, 0.9141], ["Ga", 0.3333, 0.6667, 0.25], ["Ga", 0.6667, 0.3333, 0.75], ["C", 0.0, 0.0, 0.0], ["C", 0.0, 0.0, 0.5]]}, "largest_difference_from_a_fuller_solution_on_the_Cartesian_axes_at_5_to_20_nm_percent": {"r²SCAN": 0.4, "PBEsol": 0.5, "RPBE": 0.3}, "widths_nm": [2, 3, 4, 5, 7, 10, 15, 20, 30, 50], "mean_resistivity_uohm_cm": {"r²SCAN": {"bulk": 25.7, "film": [57.5, 47.6, 42.4, 39.1, 35.2, 32.3, 29.9, 28.8, 27.7, 26.9], "line": [92.6, 70.4, 59.2, 52.4, 44.5, 38.6, 34.1, 31.8, 29.7, 28.0]}, "PBEsol": {"bulk": 20.4, "film": [50.2, 41.0, 36.2, 33.1, 29.5, 26.7, 24.5, 23.4, 22.3, 21.5], "line": [84.2, 63.1, 52.4, 45.9, 38.4, 32.8, 28.4, 26.3, 24.2, 22.6]}, "RPBE": {"bulk": 23.7, "film": [54.9, 45.2, 40.0, 36.8, 33.0, 30.1, 27.9, 26.7, 25.7, 24.9], "line": [89.7, 67.7, 56.6, 49.9, 42.2, 36.4, 31.9, 29.7, 27.6, 26.0]}}, "least_and_most_of_the_orientations_tried_in_r²SCAN_uohm_cm": {"film": {"5 nm": [22.8, 63.6], "10 nm": [20.1, 52.8], "20 nm": [18.7, 47.3]}, "line": {"5 nm": [32.2, 82.8], "10 nm": [24.8, 62.5], "20 nm": [21.0, 52.0]}}, "by_top_face_in_r²SCAN_uohm_cm": {"(0001), with the current along [11-20]": {"film": {"5 nm": 22.8, "10 nm": 20.1, "20 nm": 18.7}, "line": {"5 nm": 33.7, "10 nm": 25.3, "20 nm": 21.1}}, "(0001), with the current at right angles to [11-20]": {"film": {"5 nm": 22.8, "10 nm": 20.1, "20 nm": 18.7}, "line": {"5 nm": 32.2, "10 nm": 24.8, "20 nm": 21.0}}, "(10-10), with the current along [-12-10]": {"film": {"5 nm": 27.7, "10 nm": 22.6, "20 nm": 19.9}, "line": {"5 nm": 33.7, "10 nm": 25.3, "20 nm": 21.1}}, "(10-10), with the current at right angles to [-12-10]": {"film": {"5 nm": 62.1, "10 nm": 52.3, "20 nm": 47.1}, "line": {"5 nm": 82.8, "10 nm": 62.5, "20 nm": 52.0}}, "(11-20), with the current along [1-100]": {"film": {"5 nm": 27.0, "10 nm": 22.3, "20 nm": 19.8}, "line": {"5 nm": 32.3, "10 nm": 24.8, "20 nm": 21.0}}, "(11-20), with the current at right angles to [1-100]": {"film": {"5 nm": 63.6, "10 nm": 52.8, "20 nm": 47.3}, "line": {"5 nm": 82.8, "10 nm": 62.5, "20 nm": 52.0}}, "(10-11), with the current along [-12-10]": {"film": {"5 nm": 27.9, "10 nm": 22.6, "20 nm": 19.9}, "line": {"5 nm": 33.9, "10 nm": 25.4, "20 nm": 21.2}}, "(10-11), with the current at right angles to [-12-10]": {"film": {"5 nm": 62.0, "10 nm": 51.6, "20 nm": 46.2}, "line": {"5 nm": 81.9, "10 nm": 61.5, "20 nm": 51.0}}}, "mean_resistivity_of_a_10_nm_line": {"range_across_methods_as_percent_of_their_mean": 16.0, "over_copper's_in_the_same_functional": {"r²SCAN": 4.75, "PBEsol": 4.09, "RPBE": 4.19}}, "mean_resistivity_of_a_5_nm_line": {"range_across_methods_as_percent_of_their_mean": 13.0, "over_copper's_in_the_same_functional": {"r²SCAN": 3.61, "PBEsol": 3.2, "RPBE": 3.24}}, "run_times": ["r²SCAN relaxation of the crystal, with a search for lower electronic states, in the DFT code (8 atoms): 338 s on 32 vCPUs (AMD EPYC 9755).", "PBEsol relaxation of the crystal, with a search for lower electronic states, in the DFT code (8 atoms): 30 s on 32 vCPUs (AMD EPYC).", "RPBE relaxation of the crystal, with a search for lower electronic states, in the DFT code (8 atoms): 175 s on 32 vCPUs (Intel Xeon).", "r²SCAN phonons and phonon-limited resistivity, in the DFT code (8 atoms): 1,776 s on 32 vCPUs (AMD EPYC 9755).", "PBEsol phonons and phonon-limited resistivity, in the DFT code (8 atoms): 1,174 s on 32 vCPUs (Intel Xeon).", "RPBE phonons and phonon-limited resistivity, in the DFT code (8 atoms): 120 s on one H100."]}